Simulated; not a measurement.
{"formula": "Ba3HfZr2O9", "space_group": "P-3m1", "property": "quasiparticle band gap", "method": {"name": "G₀W₀ from r²SCAN, without phonons or spin–orbit coupling, but for the values that name the coupling", "program": "dft", "known_error": "In our tests on 47 oxides of early transition metals, G₀W₀ from r²SCAN was nearly always too wide: by 0.3 eV on average against ten band gaps, and by 1.2 against 37 edges of absorption. With Ti, V or Cr that is probably partly because our basis is incomplete."}, "notes": ["For the gap with spin–orbit coupling, each band edge is moved as the coupling moves it in r²SCAN.", "Excitons absorb light below this gap: by some tens of meV in a covalent semiconductor, by up to several tenths of an eV in an oxide, and by 1 to 4 eV where molecular ions or separate groups, such as NO₂⁻ or VO₄³⁻, hold them.", "The DFT code gives the quasiparticle levels, and our own scripts extrapolate them in plane waves and k-points and interpolate them onto a denser mesh of k-points."], "structure": {"cell": {"a": 5.934, "c": 7.267}, "sites": [["Ba", "1a", 0, 0, 0], ["Ba", "2d", "1/3", "2/3", 0.3331], ["Hf", "1b", 0, 0, 0.5], ["Zr", "2d", "1/3", "2/3", 0.8323], ["O", "3e", 0.5, 0, 0], ["O", "6i", 0.166, 0.834, 0.6657]], "relaxed_in": "r²SCAN", "starting_structure": "a calculated one from the Alexandria database"}, "values": {"band_gap_eV": 5.33, "gap_type": "indirect", "valence_top_at": "A", "conduction_bottom_at": "Γ", "least_direct_gap_eV": 5.59, "least_direct_gap_at": "Γ", "numerical_error_eV": 0.09, "quasiparticle_weight_at_valence_top": 0.76, "quasiparticle_weight_at_conduction_bottom": 0.83, "gap_between_the_same_states_in_r²SCAN_eV": 3.86, "gap_between_the_same_states_with_bare_exchange_eV": 13.9, "band_gap_with_spin_orbit_eV": 5.29, "least_direct_gap_with_spin_orbit_eV": 5.5}, "ground_state": {"method": "r²SCAN", "program": "dft", "energy_above_hull_meV_per_atom": 0, "band_gap_eV": 3.86, "band_gap_with_spin_orbit_eV": 3.81, "magnetic_order": "none"}, "notes_on_the_results": {"notes": ["On 36 k-points, with the screening and the empty bands cut off at 100 eV, G₀W₀'s gap is an unconverged 4.90 eV. Extrapolating the mesh, from 18 and 36 points, changes that by 0.00 eV. Extrapolating the basis, by runs with harder PAW files and cutoffs of up to 260 eV on a coarser mesh, and by a remainder that is fitted to higher cutoffs in small cells, changes it by +0.43 eV. The numerical error is about ±0.09 eV, mostly from the basis."]}, "run_times": {"this_property": ["G₀W₀@r²SCAN quasiparticle energies with their ground state, 4 runs (15 atoms): from 33 s (2×2×2 k-mesh, 570 bands, 100 eV screening cutoff) to 3.0 min (2×2×2 k-mesh, 1,133 bands, 165 eV screening cutoff) on 4 vCPUs (Intel Xeon), summing to 5.7 min.", "G₀W₀@r²SCAN quasiparticle energies with their ground state, 2 runs (15 atoms): 28 s (36 k-points, 570 bands, 100 eV screening cutoff) and 80 s (2×2×2 k-mesh, 2,176 bands, 260 eV screening cutoff) on 16 vCPUs (Intel Xeon).", "r²SCAN single point with band energies (15 atoms, 4×4×4 k-mesh, bands at 7 k-points): 16 s on 4 vCPUs (Intel Xeon).", "r²SCAN+SOC single point with band energies (15 atoms, 4×4×4 k-mesh, with a search for the band edges over many further k-points): 10 s on 16 vCPUs (Intel Xeon).", "Together these used 55 vCPU-minutes."]}}